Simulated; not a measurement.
{"formula": "Zn2InPN4", "space_group": "Pmn2_1", "property": "elastic stiffness", "method": {"name": "r²SCAN, from the stresses under strains of about 1% with the atoms relaxed, at 0 K", "program": "dft", "known_error": "In our tests of r²SCAN on semiconductors and insulators without moments, the bulk modulus was typically 6% from the measured one (167 crystals), and the shear modulus 4%, mostly too high (57)."}, "notes": ["The constants are the independent ones, in Voigt's notation, with x along a and y in the plane of a and b.", "The first three moduli are a polycrystal's, as Hill's means of Reuss's and Voigt's bounds, and they give the sound speeds and the Debye temperature. The hydrostatic bulk modulus is a single crystal's, in the limit of zero pressure. The minimum conductivity is Cahill's estimate of what vibrations alone would carry in the same solid fully disordered, at high temperature, and isn't the crystal's.", "An elastically stable crystal can still have unstable vibrations.", "The remaining notes are on the crystal's structure and ground state.", "The gap in r²SCAN is typically 20 to 30% too narrow, by our tests."], "structure": {"cell": {"a": 6.389, "b": 5.513, "c": 5.226}, "sites": [["Zn", "4b", 0.2477, 0.1693, 0], ["In", "2a", 0, 0.3477, 0.4984], ["P", "2a", 0, 0.6806, 0.0013], ["N", "2a", 0, 0.3912, 0.91], ["N", "2a", 0, 0.6959, 0.3167], ["N", "4b", 0.2096, 0.8222, 0.8864]], "relaxed_in": "r²SCAN", "starting_structure": "a calculated one from the Alexandria database"}, "values": {"bulk_modulus_GPa": 180, "shear_modulus_GPa": 88.9, "young_modulus_GPa": 229, "poisson_ratio": 0.29, "elastically_stable": true, "elastic_constants_GPa": {"C11": 313, "C12": 135, "C13": 108, "C22": 287, "C23": 92.2, "C33": 355, "C44": 70.2, "C55": 84.3, "C66": 91.4}, "density_g_per_cm3": 6.0, "hydrostatic_bulk_modulus_GPa": 180, "bulk_modulus_bounds_GPa": [180, 181], "shear_modulus_bounds_GPa": [87.3, 90.4], "universal_anisotropy_index": 0.19, "bulk_over_shear_modulus": 2.03, "young_moduli_along_x_y_z_GPa": [236, 222, 309], "linear_compressibilities_along_x_y_z_per_TPa": [1.67, 2.14, 1.75], "longitudinal_sound_speed_km_per_s": 7.06, "transverse_sound_speed_km_per_s": 3.85, "mean_sound_speed_km_per_s": 4.29, "debye_temperature_K": 566, "minimum_lattice_thermal_conductivity_W_per_m_K": 1.6}, "ground_state": {"method": "r²SCAN", "program": "dft", "energy_above_hull_meV_per_atom": 0, "magnetic_order": "none"}, "run_times": {"this_property": ["r²SCAN relaxation in a fixed cell for the elastic constants, 7 runs (16 atoms, 96 k-points): from 14 s (3 steps) to 50 s (5 steps) on 16 vCPUs, summing to 3.8 min."]}}